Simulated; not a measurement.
{"formula": "Bi2Te3", "space_group": "R-3m", "property": "the gap and the moments in a hybrid functional", "method": {"name": "a hybrid functional, starting from the crystal as relaxed in r²SCAN+rVV10", "program": "dft", "settings": {"hybrid": "B3LYP"}, "run_in": "B3LYP", "as_run": ["The DFT code calculated the crystal as relaxed in r²SCAN+rVV10, with no atom moved, in B3LYP, which has 20% exact exchange at every range, with parameters fitted to molecules."], "in_general": "Bands and any moments are made self-consistent in the hybrid from the ground state's magnetic order, with atoms held and without spin–orbit coupling. The less a crystal screens, the more exact exchange it needs. In our tests against 125 nonmagnetic solids' measured gaps, HSE06 was mostly nearer where PBE0 gave under 5 eV, which averaged 0.5 too wide. PBE0 was nearer above. Beyond 6.5 eV both fell short. The DFT code gives the levels and the moments, and our own scripts find the band edges among them.", "caveats": ["Spin–orbit coupling, which is left out, may narrow or close this gap. In our tests on 266 insulators with bismuth, pooled over methods from PBE and r²SCAN to hybrids and G₀W₀, it took 0.45 eV off the gap in the median, and up to 1.7."]}, "notes": ["The DFT code calculated the crystal as relaxed in r²SCAN+rVV10, with no atom moved, in B3LYP, which has 20% exact exchange at every range, with parameters fitted to molecules."], "structure": {"cell": {"a": 4.393, "c": 31.47}, "sites": [["Bi", "6c", 0, 0, 0.3982], ["Te", "3a", 0, 0, 0], ["Te", "6c", 0, 0, 0.2141]], "relaxed_in": "r²SCAN+rVV10", "starting_structure": "a measured one from the Crystallography Open Database"}, "values": {"band_gap_by_B3LYP_in_eV": 1.22}, "notes_on_the_results": {"notes": ["Band gap (B3LYP): 1.22 eV, direct, at Γ. Spin–orbit coupling, which is left out, may narrow or close this gap. In our tests on 266 insulators with bismuth, pooled over methods from PBE and r²SCAN to hybrids and G₀W₀, it took 0.45 eV off the gap in the median, and up to 1.7. r²SCAN+rVV10's own gap is 0.70 eV, and direct."]}, "run_times": {"this_calculation": ["B3LYP single point (5 atoms, 100 k-points): 24 s on 16 vCPUs (Intel Xeon).", "B3LYP single point with band energies (5 atoms, 100 k-points, bands at 6 k-points): 2.4 min on 16 vCPUs (AMD EPYC).", "Together these used 45 vCPU-minutes."]}}